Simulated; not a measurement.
{"formula": "HoSeF", "space_group": "Pnma", "property": "electric field gradients and quadrupole couplings", "method": {"name": "r²SCAN", "program": "our DFT code", "known_error": "In our tests on 74 crystals, 83 quadrupole couplings of various elements lay typically 10% from the measured ones, and within 25% four times in five, though small ones can be far off."}, "notes": ["The gradients are for atoms at rest. Vzz is the tensor's principal value of largest size.", "The remaining notes are on the crystal's structure and ground state.", "Ho is calculated as trivalent, with its 4f electrons held in the core, so their moment and levels are left out. Its PAW file is pslibrary's, regenerated with an added f projector that was set by agreement with VASP.", "The gap in r²SCAN is usually too narrow, but the 4f levels that are left out, above all Pr's and Tb's, can really lie inside a wide gap, and make the real one narrower still."], "caution": "The crystal's structure or ground state is in some doubt; see the notes after the results.", "structure": {"cell": {"a": 9.878, "b": 4.067, "c": 6.273}, "sites": [["Ho", "4c", 0.0781, 0.25, 0.2326], ["Se", "4c", 0.3339, 0.25, 0.0343], ["F", "4c", 0.4673, 0.25, 0.5913]], "relaxed_in": "r²SCAN", "starting_structure": "a calculated one from the Materials Project"}, "values": {"sites": {"Ho": {"Vzz_1e21_V_per_m2": null}, "Se": {"Vzz_1e21_V_per_m2": 1.78, "asymmetry": 0.76}, "F": {"Vzz_1e21_V_per_m2": -2.07, "asymmetry": 0.06, "Vzz_axis": "at 90° to its shortest bond (to Ho)"}}}, "ground_state": {"method": "r²SCAN", "program": "our DFT code", "energy_above_hull_meV_per_atom": 0, "magnetic_order_without_4f_moments": "none"}, "notes_on_the_results": {"notes": ["In 10²¹ V/m², Vzz comes out as −5.5 (asymmetry 0.45) at Ho. That isn't given as a value, since the 4f electrons are frozen as a round shell, which leaves out their own gradient.", "Among the atoms of F, Vzz lies along 2 different directions.", "By Löwdin's projections, F's p orbital along the axis of Vzz holds 1.89 electrons, and the two across it 1.85 each on average. These counts move charge from anions to cations, so they compare only between sites with like neighbours, and to about 0.03 electron. In our tests an imbalance of under 0.2 electron followed the gradient poorly.", "The remaining notes are on the crystal's structure and ground state.", "Learned potentials relaxed some other structures of this formula and put them higher, and DFT didn't calculate them, so one may still be lower."]}, "run_times": {"this_property": ["Our DFT code, r²SCAN single point with electric field gradients (12 atoms, 168 k-points): 13 s on 4 vCPUs (AMD EPYC).", "Our DFT code, r²SCAN single point (12 atoms, 168 k-points): 26 s on 4 vCPUs (AMD EPYC).", "Together these used 2.6 vCPU-minutes."]}}